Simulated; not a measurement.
{"material": "GaN with Li on 2.08% of the cation sites and Si on 4.17% of the cation sites, stress-free", "series": ["GaN with 1 Li on cation sites and 2 X on cation sites, in a cell of 48 formula units, stress-free: the element X changes", "GaN with n Li on cation sites and 2n Si on cation sites, in a cell of 48 formula units, stress-free: the number n changes"], "method": "Plane-wave PAW DFT in our DFT code, with static nuclei, in a neutral periodic cell of 48 formula units, Ga45Si2LiN48. Structures were searched with the learned potential PET-MAD, which also proposed the steps, and relaxed on r²SCAN+rVV10's forces at the k-point (¼, ¼, ¼). Values in r²SCAN, PBEsol and LDA are each relaxed again in that functional, on its own lattice, and HSE06's are single points on the r²SCAN+rVV10 structures. Energies, gaps and charges are taken on four k-points that include Γ, after a search for lower electronic states, which also tries spin in the main method, and in the others if the gap is narrow. A gap is between the last filled and the first empty level there, a defect's included. The smooth cutoff is centred at 570 eV, or 510 eV in HSE06. The cell's size and c/a are free, and it keeps its hexagonal or cubic shape. The cations are in one fixed quasi-random arrangement. Coordinations are Hoppe's effective ones, with their weighted bond lengths. The layered structure is the wurtzite's own cell, relaxed with each column's mean buckling held at zero, so it needn't be a minimum. Rock salt and zinc blende have a quasi-random arrangement of their own. Two cells' levels are lined up by the mean electrostatic potential at their N atoms. There is no vibrational, surface or interface energy.", "known_errors": ["The checks against measurements give mean differences, for r²SCAN+rVV10 unless another method is named. Our marks were set beforehand. A value's is in brackets, and changes between compositions or stresses have to be within 50% of their size, with 80% going the right way.", "The lattice constant a, against AlScN and GaScN films: 0.8% off on 13 values (mark 1%); the changes are 31% off; 9 of 9 go the right way. This met our marks.", "The ratio c/a, against AlScN, AlBN, GaScN and ZnMgO films: 0.9% off on 20 values (mark 1.5%); the changes are 33% off; 12 of 12 go the right way. This met our marks.", "The HSE06 gap, against AlScN, AlBN, AlYN and ZnMgO films: 12% off on 13 values (mark 10%); the changes are 39% off; 7 of 8 go the right way. This missed our marks.", "The dopant's share past which rock salt is lower than wurtzite, against where it first appears in films: 33% off on 4 values (mark 25%). This missed our marks. It's 49% against 35 to 40% in AlScN, 37% against 58% in ZnMgO, and 19% against 30% in AlCrN.", "Other dopants weren't checked, nor the effects of vacancies or strain.", "VASP's r²SCAN+rVV10 differs by 1% on 7 energies (of 339 meV per formula unit on average).", "In undoped crystals, on 33 energies (of 350 meV per formula unit on average), the differences from the RPA are 3% for r²SCAN+rVV10, 5% for r²SCAN, 9% for PBEsol, 6% for LDA and 4% for HSE06.", "A doped cell's stress-free phases are searched twice, the second time harder. So a lower form may remain.", "Another quasi-random arrangement of the dopants changed 36 energies between phases by 5% on average, and 27 meV per formula unit at most."], "energy_over_the_wurtzite_phase_meV_per_formula_unit": {"layered hexagonal (held flat)": {"r²SCAN+rVV10": 471.3, "r²SCAN": 477.1, "PBEsol": 446.2, "LDA": 463.1, "HSE06": 471.7, "methods_agree_on_the_sign": "yes"}, "rock salt": {"r²SCAN+rVV10": 851.7, "r²SCAN": 905.5, "PBEsol": 811.4, "LDA": 829.1, "HSE06": 909.6, "methods_agree_on_the_sign": "yes"}, "zinc blende": {"r²SCAN+rVV10": 22.1, "r²SCAN": 22.3, "PBEsol": 19.5, "LDA": 19.0, "HSE06": 27.4, "methods_agree_on_the_sign": "yes"}}, "lowest_of_these": {"r²SCAN+rVV10": "wurtzite", "r²SCAN": "wurtzite", "PBEsol": "wurtzite", "LDA": "wurtzite", "HSE06": "wurtzite"}, "changes": {"from": "GaN, stress-free", "the layered hexagonal (held flat) phase's energy over the wurtzite phase's, in meV per formula unit": {"r²SCAN+rVV10": -18.9, "r²SCAN": -18.3, "PBEsol": -21.9, "LDA": -23.9, "HSE06": -18.0, "methods_agree_on_the_sign": "yes"}, "the rock salt phase's energy over the wurtzite phase's, in meV per formula unit": {"r²SCAN+rVV10": -39.6, "r²SCAN": -41.6, "PBEsol": -49.1, "LDA": -51.5, "HSE06": -45.5, "methods_agree_on_the_sign": "yes"}, "the zinc blende phase's energy over the wurtzite phase's, in meV per formula unit": {"r²SCAN+rVV10": 8.4, "r²SCAN": 8.3, "PBEsol": 7.9, "LDA": 8.2, "HSE06": 8.5, "methods_agree_on_the_sign": "yes"}, "the wurtzite phase's gap, in eV": {"r²SCAN+rVV10": -0.42, "r²SCAN": -0.42, "PBEsol": -0.42, "LDA": -0.43, "HSE06": -0.39, "methods_agree_on_the_sign": "yes"}, "the wurtzite phase's last filled and first empty levels, in eV": {"HSE06": [0.45, 0.06]}}, "phases": {"wurtzite": {"search": "PET-MAD relaxed 51 starts, of which 51 kept this phase, and r²SCAN+rVV10 refined 2.", "r²SCAN+rVV10": {"a_A": 3.167, "c_A": 5.157, "c_over_a": 1.628, "mean_u": 0.3769, "least_and_most_buckling_of_a_column_A": [0.59, 0.72], "volume_per_cation_site_A3": 22.4, "by_element": {"Ga": {"coordination": 4.0, "bond_A": 1.941, "bader_charge_e": 1.67}, "Si": {"coordination": 4.0, "bond_A": 1.777, "bader_charge_e": 3.14}, "Li": {"coordination": 4.0, "bond_A": 2.014, "bader_charge_e": 0.87}, "N": {"coordination": 3.9, "bond_A": 1.932, "bader_charge_e": -1.71}}}, "r²SCAN": {"a_A": 3.174, "c_A": 5.167}, "PBEsol": {"a_A": 3.173, "c_A": 5.169}, "LDA": {"a_A": 3.144, "c_A": 5.123}, "gap_eV": {"r²SCAN+rVV10": 1.95, "r²SCAN": 1.94, "PBEsol": 1.47, "LDA": 1.7, "HSE06": 2.87}}, "layered hexagonal (held flat)": {"r²SCAN+rVV10": {"a_A": 3.292, "c_A": 4.677, "c_over_a": 1.421, "mean_u": 0.5, "least_and_most_buckling_of_a_column_A": [0.0, 0.0], "volume_per_cation_site_A3": 21.94, "by_element": {"Ga": {"coordination": 3.5, "bond_A": 1.937, "bader_charge_e": 1.71}, "Si": {"coordination": 3.8, "bond_A": 1.805, "bader_charge_e": 3.12}, "Li": {"coordination": 3.3, "bond_A": 1.986, "bader_charge_e": 0.88}, "N": {"coordination": 3.5, "bond_A": 1.929, "bader_charge_e": -1.75}}}, "r²SCAN": {"a_A": 3.292, "c_A": 4.718}, "PBEsol": {"a_A": 3.298, "c_A": 4.692}, "LDA": {"a_A": 3.27, "c_A": 4.644}, "gap_eV": {"r²SCAN+rVV10": 1.86, "r²SCAN": 1.83, "PBEsol": 1.37, "LDA": 1.63, "HSE06": 2.71}, "last_filled_and_first_empty_levels'_shifts_from_the_wurtzite_phase_eV": {"HSE06": [0.13, -0.03]}}, "rock salt": {"search": "PET-MAD relaxed 51 starts, of which 51 kept this phase, and r²SCAN+rVV10 refined 2.", "r²SCAN+rVV10": {"a_A": 4.199, "volume_per_cation_site_A3": 18.51, "by_element": {"Ga": {"coordination": 5.9, "bond_A": 2.099, "bader_charge_e": 1.76}, "Li": {"coordination": 6.0, "bond_A": 2.209, "bader_charge_e": 0.89}, "Si": {"coordination": 6.0, "bond_A": 1.95, "bader_charge_e": 3.11}, "N": {"coordination": 5.9, "bond_A": 2.092, "bader_charge_e": -1.8}}}, "r²SCAN": {"a_A": 4.208}, "PBEsol": {"a_A": 4.21}, "LDA": {"a_A": 4.172}, "gap_eV": {"r²SCAN+rVV10": 1.18, "r²SCAN": 1.15, "PBEsol": 0.55, "LDA": 0.59, "HSE06": 1.98}, "last_filled_and_first_empty_levels'_shifts_from_the_wurtzite_phase_eV": {"HSE06": [-0.3, -1.19]}}, "zinc blende": {"search": "PET-MAD relaxed 51 starts, of which 51 kept this phase, and r²SCAN+rVV10 refined 2.", "r²SCAN+rVV10": {"a_A": 4.476, "volume_per_cation_site_A3": 22.42, "by_element": {"Ga": {"coordination": 4.0, "bond_A": 1.941, "bader_charge_e": 1.65}, "Li": {"coordination": 4.0, "bond_A": 2.009, "bader_charge_e": 0.87}, "Si": {"coordination": 4.0, "bond_A": 1.778, "bader_charge_e": 3.13}, "N": {"coordination": 3.9, "bond_A": 1.932, "bader_charge_e": -1.7}}}, "r²SCAN": {"a_A": 4.486}, "PBEsol": {"a_A": 4.485}, "LDA": {"a_A": 4.444}, "gap_eV": {"r²SCAN+rVV10": 1.83, "r²SCAN": 1.82, "PBEsol": 1.37, "LDA": 1.59, "HSE06": 2.73}, "last_filled_and_first_empty_levels'_shifts_from_the_wurtzite_phase_eV": {"HSE06": [-0.05, -0.19]}}}, "r²SCAN+rVV10_structure_of_the_wurtzite_phase": {"cell_A": [[9.502, 0.0, 0.0], [0.0, 10.972, 0.0], [0.0, 0.0, 10.313]], "fractional_positions": {"Ga": "0.9998 0.9987 0.0015; 0.1667 0.2494 0.0012; 0.0000 0.1663 0.2498; 0.1673 0.4179 0.2495; 0.9998 0.0004 0.5003; 0.1654 0.2485 0.5005; 0.9994 0.1657 0.7515; 0.1666 0.4159 0.7512; 0.9999 0.5008 0.0013; 0.1670 0.7495 0.0023; 0.9960 0.6686 0.2486; 0.1685 0.9160 0.2489; 0.0003 0.5015 0.4984; 0.1691 0.7493 0.4998; 0.9995 0.6672 0.7513; 0.1667 0.9154 0.7487; 0.3339 0.9991 0.0004; 0.4997 0.2499 0.9989; 0.3333 0.1653 0.2495; 0.5026 0.4184 0.2470; 0.5010 0.2505 0.5001; 0.3326 0.1687 0.7491; 0.3333 0.5004 0.9986; 0.5015 0.7501 0.0054; 0.3380 0.6674 0.2483; 0.4987 0.9144 0.2484; 0.3356 0.4990 0.4993; 0.5009 0.7487 0.4982; 0.3358 0.6667 0.7523; 0.5008 0.9166 0.7490; 0.6664 0.9997 0.0013; 0.8339 0.2512 0.0020; 0.6665 0.1675 0.2487; 0.8295 0.4195 0.2484; 0.6663 0.0011 0.4995; 0.8334 0.2516 0.4991; 0.6682 0.1685 0.7519; 0.8326 0.4161 0.7505; 0.6677 0.5015 0.0016; 0.8323 0.7493 0.0047; 0.8324 0.9125 0.2485; 0.6638 0.5027 0.4964; 0.8300 0.7479 0.4980; 0.6645 0.6666 0.7494; 0.8323 0.9156 0.7509", "Si": "0.3343 0.0001 0.5000; 0.5003 0.4167 0.7505", "Li": "0.6663 0.6660 0.2491", "N": "0.0019 0.0002 0.1906; 0.1678 0.2501 0.1903; 0.9999 0.1665 0.4388; 0.1687 0.4149 0.4399; 0.0003 0.9990 0.6883; 0.1663 0.2497 0.6882; 0.0001 0.1662 0.9394; 0.1668 0.4158 0.9384; 0.0005 0.4996 0.1895; 0.1675 0.7496 0.1909; 0.0019 0.6690 0.4389; 0.1809 0.9239 0.4441; 0.0005 0.5000 0.6878; 0.1688 0.7482 0.6881; 0.0008 0.6666 0.9384; 0.1678 0.9167 0.9363; 0.3325 0.0015 0.1877; 0.4974 0.2490 0.1873; 0.3342 0.1538 0.4449; 0.4983 0.4138 0.4365; 0.3342 0.0025 0.6735; 0.4997 0.2631 0.6928; 0.3333 0.1657 0.9359; 0.4990 0.4157 0.9223; 0.3339 0.4991 0.1860; 0.4948 0.7542 0.1882; 0.3333 0.6649 0.4393; 0.4863 0.9242 0.4438; 0.3468 0.4927 0.6931; 0.4983 0.7513 0.6883; 0.3337 0.6663 0.9385; 0.4995 0.9178 0.9359; 0.6656 0.0008 0.1903; 0.8347 0.2493 0.1898; 0.6657 0.1676 0.4390; 0.8325 0.4180 0.4396; 0.6654 0.0027 0.6879; 0.8339 0.2499 0.6879; 0.6667 0.1675 0.9391; 0.8343 0.4167 0.9370; 0.6652 0.4922 0.1830; 0.8382 0.7525 0.1868; 0.6647 0.6671 0.4471; 0.8331 0.9172 0.4392; 0.6526 0.4916 0.6935; 0.8328 0.7489 0.6891; 0.6659 0.6667 0.9364; 0.8327 0.9173 0.9382"}}, "run_times": ["one phase's search with PET-MAD, and its r²SCAN+rVV10 relaxations in our DFT code, 6 runs (96 atoms): 92 to 319 s each on 8 vCPUs (AMD EPYC 9755, Intel Xeon).", "one route's r²SCAN+rVV10 relaxations and elastic bands in our DFT code, with starts and steps from PET-MAD (96 atoms): 1,016 s on 8 vCPUs (AMD EPYC 9755).", "r²SCAN+rVV10 single points in our DFT code, with a search for lower electronic states and Bader charges (96 atoms): 861 s on 8 vCPUs (AMD EPYC 9755).", "the phases, bands and saddle relaxed again in r²SCAN, in our DFT code, with steps from PET-MAD (96 atoms): 772 s on 8 vCPUs (AMD EPYC 9755).", "r²SCAN single points in our DFT code, with a search for lower electronic states (96 atoms): 150 s on 8 vCPUs (AMD EPYC 9755).", "the phases, bands and saddle relaxed again in PBEsol, in our DFT code, with steps from PET-MAD (96 atoms): 464 s on 8 vCPUs (AMD EPYC 9755).", "PBEsol single points in our DFT code, with a search for lower electronic states (96 atoms): 175 s on 8 vCPUs (AMD EPYC 9755).", "the phases, bands and saddle relaxed again in LDA, in our DFT code, with steps from PET-MAD (96 atoms): 516 s on 8 vCPUs (Intel Xeon 6975P-C).", "LDA single points in our DFT code, with a search for lower electronic states (96 atoms): 158 s on 8 vCPUs (AMD EPYC 9755).", "HSE06 single points in our DFT code, with a search for lower electronic states (96 atoms): 56 s on one H100."]}